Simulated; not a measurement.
{"formula": "CaSeO3", "space_group": "Pnma", "property": "lattice thermal conductivity", "of": {"temperature_K": 300}, "method": {"name": "the phonons' Boltzmann equation with three-phonon, four-phonon and isotope scattering, and wave-like tunnelling between branches, on forces from r²SCAN", "program": "The DFT code, phono3py 4.13 and FourPhonon 1.3, with our own scripts for the force constants", "known_error": "In our test of r²SCAN near 300 K on 44 crystals that are bonded in three dimensions, it lay typically 13% above single crystals' measured values and 50% above polycrystals', and one in ten was off by a factor of 2."}, "notes": ["The crystal is taken as perfectly ordered, and any mixing of its elements on one kind of site, as in a solid solution, would usually lower the conductivity, and greatly if their masses differ widely.", "The conductivity is a mean over directions, for the perfect lattice as it is at 0 K, whether or not that survives to this temperature.", "The force constants were fitted to the forces in 70 randomly displaced supercells, with Born charges found by perturbation theory with r²SCAN.", "The strongest bonds set the cubic forces' share, which says little of a loosely held atom.", "The carriers' medians are weighted by the heat that each mode carries, and that of the free path needn't be the product of the other two. These medians follow whichever modes still carry the heat, so more scattering can raise them.", "Branches are counted from the lowest at each wavevector.", "The phonons' mesh has 315 wavevectors, and a listed mode's share of the heat is that of all its equivalent wavevectors together. The modes nearest Γ also stand for the longer waves that the mesh misses, so their shares, and those of the lowest frequencies, depend on the mesh.", "Tunnelling between branches is in the conductivity, and is left out of the shares of the heat and of the medians.", "An element's sites are numbered in the order in which the structure lists them.", "Wavevectors q are in the reciprocal axes of the conventional cell.", "The remaining notes are on the crystal's structure and ground state.", "The gap in r²SCAN is typically 20 to 30% too narrow, by our tests."], "caution": "The crystal's structure or ground state is in some doubt; see the notes after the results.", "values": {"conductivity_W_per_m_K": 4.9, "conductivity_by_axis_W_per_m_K": {"a": 4.5, "b": 5.3, "c": 5.0}, "isotopically_pure_conductivity_W_per_m_K": 5.0, "conductivity_in_100_nm_grains_W_per_m_K": 3.8, "conductivity_by_axis_within_one_100_nm_grain_W_per_m_K": {"a": 3.4, "b": 4.2, "c": 3.9}, "frequency_below_which_heat_is_carried_in_100_nm_grains_cm-1": {"50%": 81, "90%": 200}, "percent_of_heat_by_the_lowest_three_branches_in_100_nm_grains": 51, "lattice_thermal_diffusivity_mm2_per_s": 2.2, "isochoric_heat_capacity_MJ_per_m3_K": 2.25, "heat_carriers": {"median_free_path_nm": 20, "median_speed_km_per_s": 2.5, "median_lifetime_ps": 7.3, "percent_of_heat_capacity_that_carries_half_the_heat": 1.9}, "frequency_below_which_heat_is_carried_cm-1": {"50%": 69, "90%": 176}, "percent_of_heat_by_frequency_cm-1": {"0 to 25": 7, "25 to 50": 25, "50 to 75": 22, "75 to 100": 16, "100 to 125": 11, "125 to 150": 4, "150 to 175": 4, "175 to 200": 2, "200 to 225": 2, "225 to 250": 1, "over 250": 4}, "percent_of_heat_by_branch": {"1": 23, "2": 19, "3": 19, "4": 6, "5": 3, "6": 3, "7 to 60": 27}, "modes_that_carry_the_most_heat": [{"branch": 3, "at": "q = (1/7, 0, 0)", "equivalent_wavevectors": 2, "frequency_cm-1": 37, "speed_km_per_s": 4.9, "lifetime_ps": 27, "percent_of_heat": 2.4}, {"branch": 3, "at": "q = (1/7, 0, 1/9)", "equivalent_wavevectors": 4, "frequency_cm-1": 53, "speed_km_per_s": 4.9, "lifetime_ps": 16, "percent_of_heat": 2.4}, {"branch": 3, "at": "q = (0, 0, 1/9)", "equivalent_wavevectors": 2, "frequency_cm-1": 38, "speed_km_per_s": 5.4, "lifetime_ps": 21, "percent_of_heat": 2.0}, {"branch": 1, "at": "q = (1/7, 1/5, 1/9)", "equivalent_wavevectors": 8, "frequency_cm-1": 30, "speed_km_per_s": 2.6, "lifetime_ps": 26, "percent_of_heat": 1.9}, {"branch": 1, "at": "q = (0, 1/5, 0)", "equivalent_wavevectors": 2, "frequency_cm-1": 21, "speed_km_per_s": 2.5, "lifetime_ps": 70, "percent_of_heat": 1.8}, {"branch": 3, "at": "q = (0, 1/5, 0)", "equivalent_wavevectors": 2, "frequency_cm-1": 40, "speed_km_per_s": 4.6, "lifetime_ps": 20, "percent_of_heat": 1.7}, {"branch": 3, "at": "q = (1/7, 1/5, 0)", "equivalent_wavevectors": 4, "frequency_cm-1": 51, "speed_km_per_s": 4.3, "lifetime_ps": 13, "percent_of_heat": 1.6}, {"branch": 2, "at": "q = (1/7, 1/5, 1/9)", "equivalent_wavevectors": 8, "frequency_cm-1": 40, "speed_km_per_s": 3.0, "lifetime_ps": 14, "percent_of_heat": 1.5}], "heat_capacity_weighted_anharmonic_linewidth_percent_of_frequency": 2.1, "cubic_forces_at_classical_thermal_displacements_percent_of_harmonic": 16, "four_phonon_percent_of_heat_carrying_phonons_scattering": 6, "tunnelling_percent_of_conductivity": 7}, "structure": {"cell": {"a": 6.44, "b": 8.346, "c": 5.362}, "sites": [["Ca", "4a", 0, 0, 0], ["Se", "4c", 0.0287, 0.25, 0.4834], ["O", "4c", 0.0794, 0.25, 0.796], ["O", "8d", 0.1724, 0.0923, 0.3731]], "relaxed_in": "r²SCAN", "starting_structure": "a calculated one from the Alexandria database"}, "ground_state": {"method": "r²SCAN", "program": "dft", "energy_above_hull_meV_per_atom": 22, "magnetic_order": "none"}, "notes_on_the_results": {"notes": ["The conductivity would be 6% higher without four-phonon scattering, and unchanged in the relaxation-time approximation.", "Our own correction for the longest sound waves, which phono3py's mesh samples poorly, gives 11% of the conductivity.", "The grains' walls are taken to scatter every phonon. The conductivity in grains includes 0.33 W/(m K) of tunnelling, which was calculated again with the walls' scattering added to the modes' widths. The values by axis within one grain include tunnelling.", "Tunnelling isn't calculated again for the mean values without four-phonon scattering and with one isotope of each element, but is held at 0.33 W/(m K).", "By the fitted force constants, the lowest optical mode at Γ is 86 cm⁻¹, moving the atoms mostly along a, with 56% of its kinetic energy on Ca and 37% on O (35% on O2); and the lowest mode of the waves that double the cell, at q = (0, 1/2, 0), is 49 cm⁻¹, moving the atoms mostly along a, with 44% of its kinetic energy on Se, 28% on Ca and 28% on O (20% on O2). A mode can be low because its atoms are heavy, so these shares needn't show which atom is held most loosely.", "A separate calculation of its harmonic spectrum, by frozen waves, found no imaginary mode at its own wavevectors.", "The remaining notes are on the crystal's structure and ground state.", "The crystal lies 22 meV per atom above another structure of this formula, one from the Materials Project in space group P2_1/c."]}, "run_times": {"this_property": ["Drawing of randomly displaced supercells: 2 s on 4 vCPUs (AMD EPYC).", "r²SCAN single point, 62 runs: from 5 s (100 atoms, 2 k-points) to 34 s (100 atoms, 2×2×2 k-mesh) on 16 vCPUs, summing to 14 min.", "r²SCAN single point, 12 runs (60 atoms, 4 k-points): 20 to 28 s each on 4 vCPUs (Intel Xeon), summing to 4.8 min.", "r²SCAN DFPT permittivity and Born charges with their ground state (20 atoms, 36 k-points, further k-points of its own for the field's response): 20 s on 16 vCPUs (Intel Xeon).", "phono3py and FourPhonon, phonon Boltzmann transport with three-phonon scattering and randomly sampled four-phonon processes, after a fit of force constants to given forces (20 atoms, 315 three-phonon q-points): 6.5 min on 16 vCPUs (AMD EPYC).", "Together these used 5.9 vCPU-hours."]}}